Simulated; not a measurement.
{"formula": "ZnAl2Se3S", "space_group": "P1", "property": "refractive index and optical absorption", "method": {"name": "r²SCAN by independent particles, moved to HSE06's gap, without excitons, local fields, phonons or spin–orbit coupling", "program": "dft", "known_error": "In our tests on 54 crystals with direct gaps over 1.2 eV, it missed the refractive index measured below the gap by 3% on average, while Abbe numbers were about a quarter too high, and absorption near the edge was often only half the measured."}, "notes": ["The onsets share the error of HSE06's gap. In our tests on 150 semiconductors to which it gave 1 to 4 eV, HSE06 missed the measured gap by 0.3 eV on average, and was up to about 1 eV too narrow in ionic ones.", "The remaining notes are on the crystal's structure and ground state.", "The gap in r²SCAN is typically 20 to 30% too narrow, by our tests."], "structure": {"cell": {"a": 5.504, "b": 5.517, "c": 6.625, "alpha": 114.62, "beta": 113.78, "gamma": 90.62}, "sites": [["Zn", "1a", 0, 0, 0], ["Al", "1a", 0.5109, 0.5101, 0.9999], ["Al", "1a", 0.7537, 0.2659, 0.5098], ["Se", "1a", 0.1349, 0.1237, 0.7368], ["Se", "1a", 0.3843, 0.8765, 0.2668], ["Se", "1a", 0.8911, 0.4033, 0.2669], ["S", "1a", 0.63, 0.6201, 0.7523]], "relaxed_in": "r²SCAN", "starting_structure": "a calculated one from the Open Quantum Materials Database"}, "values": {"refractive_index_at_long_wavelengths": 2.33, "electronic_permittivity": 5.43, "refractive_index_at_589_nm": 2.44, "refractive_index_at_589_nm_by_polarisation": {"at 38° from c": 2.43, "at 57° from c": 2.44, "at 46° from b": 2.44}, "birefringence_at_long_wavelengths": 0.012, "birefringence_at_589_nm": 0.017, "abbe_number": 17, "onset_of_direct_absorption_at_1_per_μm_eV": 3.54, "onset_above_band_gap_eV": 0.1, "onset_of_direct_absorption_at_10_per_μm_eV": 4.37, "direct_absorption_at_589_nm_per_μm": 0, "efficiency_of_an_ideal_solar_cell_0.5_μm_thick_by_direct_absorption_percent": 1.1}, "ground_state": {"method": "r²SCAN", "program": "dft", "energy_above_hull_meV_per_atom": 6, "magnetic_order": "none"}, "notes_on_the_results": {"notes": ["Every transition is moved up by 0.45 eV, which makes the least direct gap 3.47 eV, as in HSE06. The band gap in HSE06 is 3.44 eV, and without phonons nothing is absorbed between the two.", "The transition across r²SCAN's least direct gap, at Γ, is allowed: its Kane energy 2|p|²/m is 5.83 eV, as a mean over polarisations. That is summed over the 2 transitions within about 0.03 eV of the lowest. Another strong transition lies only 0.15 eV higher, and isn't counted.", "Some polarisation reaches 1 per μm at 3.50 eV, and at 3.64 eV all of them do, a spread of 0.14 eV. The first polarisation lies at 40° from b and the last at 48° from b, 88° apart.", "Up to 10 eV, the mean ε₂, smoothed, has a peak of 12 at 6.7 eV."]}, "run_times": {"this_property": ["HSE06 single point (7 atoms, 4×4×4 k-mesh): 16 s on 16 vCPUs (AMD EPYC).", "r²SCAN single point with independent-particle optics, 2 runs (7 atoms, 120 k-points): 19 s (1 k-point for the optics, 15 empty bands) and 8.2 min (31 empty bands) on 4 vCPUs (AMD EPYC).", "Together these used 38 vCPU-minutes."]}}